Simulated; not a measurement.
{"formula": "TlMgMnTe3", "space_group": "P2_1/m", "property": "magnetic ordering temperature, exchange couplings and magnons", "method": {"name": "r²SCAN+rVV10 fit to collinear orders' energies, with a classical Monte Carlo", "program": "The DFT code and UppASD 6.0.2", "known_error": "On insulators in our tests, it came within a quarter of the measured ordering temperature for 8 of 17, and was mostly too high."}, "notes": ["These values belong to the calculated collinear order, which may well not be the real one, and another order would have others.", "The couplings are from the energies of collinear orders, with the relaxed crystal held. 12 runs were made, in cells of up to 24 atoms. The k-meshes have 24 to 48 points.", "The Curie–Weiss temperature is much rougher than an ordering temperature, and can have the wrong sign where couplings compete.", "With the same couplings, quantum spins S would have mean-field and Curie–Weiss temperatures (S + 1)/S times as large as these classical ones.", "For Cr, Mn, Fe and Ni, r²SCAN's couplings are about 1.2 to 2.2 times too strong (judging by Alaei et al., arXiv:2504.15764). Classical spins order too low, which partly hides that in the temperature.", "The values leave out spin–orbit coupling.", "The remaining notes are on the crystal's structure and ground state.", "The ground state's band edges weren't searched for again with spin–orbit coupling, so its gap with that may be too wide. The ground state's two gaps alone don't show whether spin–orbit coupling has inverted the bands.", "r²SCAN+rVV10 can choose the wrong magnetic order, or give one to a crystal that really has none."], "caution": "Some of these results are doubtful; see the notes after them.", "structure": {"cell": {"a": 7.777, "b": 4.125, "c": 12.054, "beta": 108.25}, "sites": [["Tl", "2e", 0.2042, 0.25, 0.1881], ["Mg", "2e", 0.3964, 0.25, 0.8795], ["Mn", "2e", 0.8352, 0.25, 0.3888], ["Te", "2e", 0.4117, 0.25, 0.6506], ["Te", "2e", 0.7617, 0.25, 0.0343], ["Te", "2e", 0.9452, 0.25, 0.6341]], "relaxed_in": "r²SCAN+rVV10", "starting_structure": "a calculated one from the Alexandria database"}, "values": {"neel_temperature_K": null}, "ground_state": {"method": "r²SCAN+rVV10", "program": "dft", "energy_above_hull_meV_per_atom": 58, "magnetic_order": "antiferromagnetic"}, "notes_on_the_results": {"notes": ["The fit is too poor for any of the figures below to be given as a value. Such a misfit comes from couplings of more than two spins, from orbitals that are filled differently in different orders, or from longer couplings than could be fitted.", "They are fitted to E = −Σ J e·e over pairs of unit vectors, so a positive J favours parallel spins. There are 4 couplings, out to 9.4 Å, which take in those of longer bonds. Of the couplings, 2 are too small to tell from none, and taken as none. The fit has no separate term for one bond within that reach, at 6.91 Å, so its coupling is either missing or taken in by others. The fit misses the energies by 3.9 meV per spin, where those energies span 44 meV per spin. The spins are Mn 4.0 μB, by the orders' net moments.", "The chief couplings in meV, each with the first atom's number of such neighbours and how their spins lie: Mn–Mn −17.5 (2 at 3.70 Å, opposed), +3.9 (2 at 6.88 Å, parallel).", "All of one atom's couplings add up to: Mn +42.8 meV. In such a sum each counts as positive where it favours this order. In the model, parallel spins lie 35 meV per spin above this order, with the structure held.", "In the model this order is stable against every small turn, so no spiral, canting or other order lies lower.", "In a classical Monte Carlo (UppASD) it orders at 56 K, against 166 K in mean field. In one direction its order has next to no stiffness, since its layers or chains are hardly coupled or since couplings cancel, and a lone layer or chain of such spins never quite orders. So the Monte Carlo's figure is only an estimate: the temperature at which the order spreads across the finite sample that was simulated, or across one of its layers. Whether and where the real crystal orders would depend on its anisotropy and on quantum fluctuations, which are left out. The Curie–Weiss temperature is −106 K for these classical spins.", "Magnons, by UppASD's linear spin-wave theory without anisotropy: their band is 22 meV wide, and long waves travel at 8.8 km/s in the fastest direction. The long waves' speed in the slowest direction couldn't be settled.", "The remaining notes are on the crystal's structure and ground state.", "Against the structure on which the magnetic orders were first compared, the lowest one's relaxation strains the crystal by up to 2.5% and shifts atoms by up to 0.12 Å.", "Calculated moments can open a gap as narrow as this crystal's in one that is really a metal, as r²SCAN's do in TaSe₂, though a real gap may also be wider."]}, "run_times": {"this_property": ["r²SCAN+rVV10 single point, 12 runs (spin-polarised): from 13 s to 40 s (both of those: 24 atoms, 24 k-points) on 16 vCPUs (Intel Xeon), summing to 4.5 min.", "UppASD, classical Heisenberg Monte Carlo temperature scan with the model's ground state and spin waves (4 spins and 8 couplings per cell, supercells of some thousands of spins): 33 s on 16 vCPUs (AMD EPYC).", "Together these used 81 vCPU-minutes."]}}